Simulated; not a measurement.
{"formula": "BaZr4(PO4)6", "space_group": "R-3", "property": "surface energy and band edges", "of": {"face": "(0 1 -1 2)", "termination": "P, with O at 0.58 Å beneath it as cut"}, "method": {"name": "r²SCAN on a slab, with HSE06 for the band edges that are marked so", "program": "dft", "known_error": "In our tests on ten faces, ionisation energies were on average 0.4 eV off in HSE06 and 0.8 in r²SCAN, and up to 1.1 and 1.7 too low (MgO), and seven faces' affinities 0.3 and 0.4 eV off on average, and up to 0.9 and 1.2; the surface energy is untested."}, "notes": ["The band edges are the crystal's own, and leave out the face's states in the gap.", "The cut parts a slightly buckled plane of atoms, and a face that ends in the whole plane can have very different values.", "The slab is bare and stoichiometric. A learned potential (PET-OMat) chose its cut and starting positions, from which r²SCAN relaxed it, with its middle held. A reconstruction may have been missed.", "The remaining notes are on the crystal's structure and ground state.", "The gap in r²SCAN is typically 20 to 30% too narrow, by our tests."], "caution": "Some of these results are doubtful; see the notes after them.", "structure": {"cell": {"a": 8.673, "c": 24.121}, "sites": [["Ba", "3a", 0, 0, 0], ["Zr", "6c", 0, 0, 0.1509], ["Zr", "6c", 0, 0, 0.3522], ["P", "18f", 0.0049, 0.2885, 0.7483], ["O", "18f", -0.0201, 0.1818, 0.8013], ["O", "18f", -0.0047, 0.8129, 0.9073], ["O", "18f", 0.0733, 0.223, 0.7002], ["O", "18f", 0.0573, 0.2194, 0.3989]], "relaxed_in": "r²SCAN", "starting_structure": "a measured one from the Crystallography Open Database", "slab": {"atoms": 105, "thickness_A": 19.1, "surface_cell": {"a": 8.67, "b": 9.47, "gamma": 90.0}}}, "values": {"surface_energy_J_per_m2": 1.55, "ionisation_energy_eV": 7.34, "electron_affinity_eV": 2.1, "ionisation_energy_hse06_eV": 8.18, "electron_affinity_hse06_eV": 1.75, "gap_at_face_eV": 4.76, "filled_surface_states_above_valence_top_eV": 0.21, "empty_surface_states_below_conduction_bottom_eV": 0.27, "tensile_surface_stress_averaged_over_directions_N_per_m": 1.3, "outer_atoms_move_out_from_slab_middle_A": {"P": -1.53}}, "ground_state": {"method": "r²SCAN", "program": "dft", "energy_above_hull_meV_per_atom": 0, "magnetic_order": "none"}, "notes_on_the_results": {"notes": ["Relaxing forms new P–O bonds of 1.63 Å in place of severed ones.", "It moves O atoms by up to 3.0 Å, so the values are of a face that has rearranged, and may no longer end as it was cut.", "The surface stress isn't converged with thickness: a thinner slab gives 1.7 N/m.", "The cut breaks 4.9 P–O (1.53 Å) and 4.9 Zr–O (2.03 to 2.12 Å) bonds per nm², for the two new faces together.", "Another cut of this face, which the learned potential puts about as low or lower, wasn't calculated to the end or failed a check."]}, "run_times": {"this_property": ["The learned potential PET-OMat, first guess at the structure, which DFT may not use (35 atoms): 15 s on 4 vCPUs (AMD EPYC).", "The learned potential PET-OMat, screening and relaxations of candidate slabs, 4 runs: from 3.2 min (at most 128 atoms, 1 face) to 19 min (at most 200 atoms, 6 faces) on 16 vCPUs (AMD EPYC), summing to 42 min.", "r²SCAN relaxation in a fixed cell, 6 runs (4 k-points, cell with vacuum): from 60 s (105 atoms, 13 steps) to 2.2 min (105 atoms, 9 steps) on 16 vCPUs, summing to 7.9 min.", "r²SCAN single point, 14 runs: from 6 s (70 atoms, 4 k-points, cell with vacuum) to 26 min (105 atoms, 42 k-points, cell with vacuum) on 16 vCPUs, summing to 53 min.", "r²SCAN single point, 3 runs (35 atoms): from 22 s (3×3×3 k-mesh) to 65 s (36 k-points) on 4 vCPUs (Intel Xeon), summing to 2.5 min.", "r²SCAN single point with band energies, 3 runs (cell with vacuum): from 66 s (105 atoms, 9 k-points, bands at 17 k-points) to 5.6 min (175 atoms, 6 k-points, bands at 17 k-points) on 16 vCPUs, summing to 7.9 min.", "r²SCAN single point with band energies (35 atoms, 16 k-points, bands at 1 k-point): 22 s on 4 vCPUs (Intel Xeon).", "HSE06 single point with band energies (35 atoms, 16 k-points, bands at 2 k-points): 46 s on 16 vCPUs (AMD EPYC).", "HSE06 single point, 3 runs (cell with vacuum): from 29 s to 73 s (both of those: 70 atoms, 4 k-points) on 16 vCPUs (AMD EPYC), summing to 2.8 min.", "Together these used 31 vCPU-hours.", "These runs were for 5 cuts of its faces together."]}}